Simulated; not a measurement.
{"conductor": "Ru (hcp)", "boundary": "(11-24)[1-100] symmetric tilt boundary", "disorientation_deg": 76, "guest": "Sn", "series": ["The resistance that guests add to the (11-24)[1-100] symmetric tilt boundary of Ru (hcp)", "The resistance that Sn adds to conductors' grain boundaries"], "method": "Landauer transmission at zero bias between two semi-infinite perfect crystals, from plane-wave PAW DFT in our DFT code, in r²SCAN, PBEsol and LAK (the meta-GGA of Lebeda, Aschebrock and Kümmel), all on one structure. The junction's potential comes from a slab of 118 atoms, with about 15 Å or more of each crystal, k-points that span 38 Å or more, a Gaussian smearing of 0.1 eV and no search for lower electronic states. Each crystal's potential comes from a bulk run of its own. The plane waves fade out smoothly around 450 eV in r²SCAN, 360 eV in PBEsol and 570 eV in LAK. The conductance per area, G, is averaged over the electrons' energies at 300 K, with the atoms at rest, and is summed over 585 inequivalent k-points in r²SCAN, which the program refined. With G₁ and G₂ the perfect crystals' ballistic conductances, the specific resistance is 1/G − (1/G₁ + 1/G₂)/2, a formula that takes the arriving electrons' directions to be randomised. 1 fΩ m² is 10⁻¹⁵ Ω m². Those sizes and methods are of the cell with 3.1 guests per nm². The clean boundary has the same cutoffs, in its own repeat.", "structure_found_by": "The clean boundary is flat, ordered and at 0 K. 1,062 trials on interatomic potentials, ranked by the learned potential PET-MAD, proposed its forms. r²SCAN relaxed the best in a periodic bicrystal, whose boundaries are about 13 Å apart, and this is the lowest that ended soundly, or the simplest that ties with it. It was then set between two perfect crystals at r²SCAN's lattice, which were held at the offset of that bicrystal's grains, and r²SCAN relaxed the 20 Å between them again, in a slab with about 7 Å or more of each. At 1.55 guests per nm², a learned potential proposed the guest's sites, r²SCAN relaxed 5 of them, and the lowest sound one was taken. Each denser cell starts from that site in a smaller repeat, with no new search, so it needn't be the lowest form at its coverage, and whether it would form wasn't calculated. Every cell was relaxed as a bicrystal with guests at one of its two boundaries, whose grains could part and slide, and then between perfect crystals as the clean one was. The guests are an ordered array, and not a random one. The dilute guest had no moment over 0.1 μB, so no cell has spin.", "tests": "On 15 ordered grain boundaries in 11 conductors, 25 Å of each crystal in the slab changed the resistance by at most 0.5%. Relaxing a region about 10 Å thicker around each of those boundaries changed its resistance by at most 2%. As a second code, SIESTA with TBtrans repeated 200 of our smaller ordered boundaries in PBEsol, on the same structures and by the same formula. Of those, 95 had a guest, and 183 were drawn at random. It gave no result on 2 more. Our DFT code's whole resistance differed from SIESTA's by a median 1.3%, and by at most 20%. In seven null tests, in which the guest was the host's own atom in a shaken supercell, the resistance came within 1.5% of the clean boundary's, and our margin for a real change is twice that. Without the refined run, what the guests add in the main method moved by a median 0.2% of the clean boundary's resistance, and by at most 3%, in 51 cells of 19 cases. A null test at copper's coherent twin was then 3.6% off, so without that run the margin is 7% at a boundary that reflects under a tenth.", "lab_check": "We found no usable measurement of what a known amount of an impurity adds to a boundary's resistance. On elemental metals' clean boundaries this method missed its lab check, as in earlier studies, since real polycrystals resisted up to several times as much.", "the_dilute_site": {"about": "In r²SCAN, PBEsol and RPBE, on r²SCAN's structures, scaled to each method's lattice, at a fixed length and at 0 K. A negative energy favours the boundary over the guest's lowest site in the bulk. In 20 tests, twice the area moved such an energy by about 0.04 eV on average (3 to 6% of the mean size), and by 0.2 eV at most. The lab check above isn't of these energies.", "sort": "in place of Ru", "distance_from_the_boundary's_plane_A": 0.0, "segregation_energy_eV": {"r²SCAN": -1.13, "PBEsol": -1.18, "RPBE": -1.08}}, "by_coverage": [{"guests_per_nm2": 1.55, "guests'_spacing_along_their_rows_and_between_those_A": [8.3, 7.7], "doubts": ["Some of these results are doubtful; see the notes after them."], "results": {"r²SCAN": {"specific_resistance_fOhm_m2": 0.694, "conductance_per_fOhm_m2": 0.7933, "perfect_crystal's_ballistic_conductance_per_fOhm_m2": 1.76, "percent_of_channels_reflected": 55.1, "program's_estimate_of_the_k_sum's_error_in_the_conductance_percent": 0.9}, "PBEsol": {"specific_resistance_fOhm_m2": 0.693, "conductance_per_fOhm_m2": 0.7921, "perfect_crystal's_ballistic_conductance_per_fOhm_m2": 1.76, "percent_of_channels_reflected": 54.9, "program's_estimate_of_the_k_sum's_error_in_the_conductance_percent": 0.9}, "LAK": {"specific_resistance_fOhm_m2": 0.703, "conductance_per_fOhm_m2": 0.7882, "perfect_crystal's_ballistic_conductance_per_fOhm_m2": 1.77, "percent_of_channels_reflected": 55.4, "program's_estimate_of_the_k_sum's_error_in_the_conductance_percent": 0.9}}, "clean_boundary's_specific_resistance_fOhm_m2": {"r²SCAN": 0.743, "PBEsol": 0.741, "LAK": 0.749}, "added_resistance_fOhm_m2": {"r²SCAN": -0.049, "PBEsol": -0.048, "LAK": -0.046}, "added_as_percent_of_the_clean": {"r²SCAN": -7, "PBEsol": -6, "LAK": -6}, "agreement": "All 3 methods with a value have it lower the resistance, by 6% to 7%.", "in_r²SCAN": {"guest's_neighbours_within_1.25_times_its_shortest_bonds_A": {"Ru": [2.8, 2.8, 2.83, 2.83, 2.83, 2.83, 2.86, 2.86, 2.86, 2.86, 2.87, 2.87]}, "widening_over_the_clean_boundary_A": 0.08, "grains'_slide_from_the_start_A": 0.0, "largest_change_in_a_distance_under_3.5_A_from_the_start_A": 0.02, "guest's_Bader_charge_e": 0.53}, "notes_on_the_results": {"doubts": ["In r²SCAN and PBEsol and LAK this cell or the clean one lacks the second, refined self-consistent run, so their difference is less sure.", "In the transmission's longer slab r²SCAN leaves a force of 0.17 eV/Å on a relaxed atom."]}}, {"guests_per_nm2": 3.1, "guests'_spacing_along_their_rows_and_between_those_A": [4.7, 6.9], "doubts": ["Some of these results are doubtful; see the notes after them."], "results": {"r²SCAN": {"specific_resistance_fOhm_m2": 0.76, "conductance_per_fOhm_m2": 0.753, "perfect_crystal's_ballistic_conductance_per_fOhm_m2": 1.76, "percent_of_channels_reflected": 57.2, "program's_estimate_of_the_k_sum's_error_in_the_conductance_percent": 0.9}, "PBEsol": {"specific_resistance_fOhm_m2": 0.758, "conductance_per_fOhm_m2": 0.7527, "perfect_crystal's_ballistic_conductance_per_fOhm_m2": 1.75, "percent_of_channels_reflected": 57.0, "program's_estimate_of_the_k_sum's_error_in_the_conductance_percent": 0.9}, "LAK": {"specific_resistance_fOhm_m2": 0.775, "conductance_per_fOhm_m2": 0.7458, "perfect_crystal's_ballistic_conductance_per_fOhm_m2": 1.77, "percent_of_channels_reflected": 57.8, "program's_estimate_of_the_k_sum's_error_in_the_conductance_percent": 0.9}}, "clean_boundary's_specific_resistance_fOhm_m2": {"r²SCAN": 0.743, "PBEsol": 0.741, "LAK": 0.749}, "added_resistance_fOhm_m2": {"r²SCAN": 0.017, "PBEsol": 0.016, "LAK": 0.026}, "added_as_percent_of_the_clean": {"r²SCAN": 2, "PBEsol": 2, "LAK": 3}, "agreement": "The change is within our margin of 3% in some of the methods.", "in_r²SCAN": {"guest's_neighbours_within_1.25_times_its_shortest_bonds_A": {"Ru": [2.81, 2.81, 2.83, 2.84, 2.84, 2.84, 2.85, 2.85, 2.85, 2.86, 2.9, 2.9]}, "widening_over_the_clean_boundary_A": 0.18, "grains'_slide_from_the_start_A": 0.02, "largest_change_in_a_distance_under_3.5_A_from_the_start_A": 0.1, "guest's_Bader_charge_e": 0.54}, "notes_on_the_results": {"doubts": ["In r²SCAN and PBEsol and LAK this cell or the clean one lacks the second, refined self-consistent run, so their difference is less sure.", "In the transmission's longer slab r²SCAN leaves a force of 0.18 eV/Å on a relaxed atom."]}}], "the_boundary": {"about": "In r²SCAN, for the clean boundary in the periodic bicrystal. A bond joins atoms within 3.24 Å. An atom is disturbed if its neighbours lie, as a root mean square, over a tenth of the shortest bond from their places in either grain.", "lattice_constants_A": [2.704, 2.704, 4.262], "energy_J_m2": 1.985, "excess_volume_A3_per_A2": 0.33, "repeat's_area_A2": 32.3, "the_boundary's_plane_is": "a mirror", "disturbed_atoms_per_nm2": 31.0, "net_bonds_missing_per_nm2": 18.6, "shortest_distances_A": {"bicrystal": {"Ru–Ru": 2.32}, "bulk": {"Ru–Ru": 2.64}}}, "structure_at_3.1_guests_per_nm2": {"guest's_place_among_the_atoms_between_counted_from_0": 23, "repeat_in_the_plane_A": [[4.6836, 0.0, 0.0], [0.0, 6.8859, 0.0]], "lower_crystal": {"fills_the_heights_below_A": 3.094, "vectors_A": [[4.6836, 0.0, 0.0], [0.0, 6.8859, 0.0], [-2.3418, 1.0619, 0.8369]], "atoms_A": [["Ru", 0.391, 1.185, 6.023], ["Ru", 1.952, -0.134, 7.697]]}, "atoms_between_A": [["Ru", 4.292, 1.427, 3.525], ["Ru", 2.735, 4.871, 3.524], ["Ru", 1.952, 2.502, 4.348], ["Ru", 0.389, 5.944, 4.347], ["Ru", 4.292, 3.566, 5.183], ["Ru", 2.733, 0.124, 5.182], ["Ru", 1.953, 4.623, 6.019], ["Ru", 0.392, 1.182, 6.021], ["Ru", 2.734, 2.232, 6.87], ["Ru", 4.292, 5.677, 6.878], ["Ru", 1.954, 6.746, 7.682], ["Ru", 0.384, 3.306, 7.699], ["Ru", 4.296, 0.927, 8.531], ["Ru", 2.735, 4.361, 8.541], ["Ru", 0.405, 5.434, 9.35], ["Ru", 1.93, 1.991, 9.351], ["Ru", 2.73, 6.504, 10.213], ["Ru", 4.308, 3.042, 10.288], ["Ru", 0.376, 0.703, 11.033], ["Ru", 1.928, 4.1, 11.038], ["Ru", 2.734, 1.747, 11.787], ["Ru", 4.266, 5.12, 11.793], ["Ru", 0.376, 2.677, 12.969], ["Sn", 1.906, 6.175, 12.971], ["Ru", 4.266, 5.126, 14.15], ["Ru", 2.732, 1.752, 14.156], ["Ru", 1.927, 4.106, 14.905], ["Ru", 0.377, 0.71, 14.91], ["Ru", 4.307, 3.05, 15.653], ["Ru", 2.73, 6.512, 15.73], ["Ru", 1.93, 2.0, 16.593], ["Ru", 0.405, 5.443, 16.593], ["Ru", 2.735, 4.37, 17.401], ["Ru", 4.295, 0.936, 17.411], ["Ru", 0.383, 3.316, 18.243], ["Ru", 1.954, 6.756, 18.26], ["Ru", 4.292, 5.687, 19.065], ["Ru", 2.734, 2.242, 19.073], ["Ru", 0.392, 1.193, 19.922], ["Ru", 1.953, 4.634, 19.924], ["Ru", 2.733, 0.135, 20.76], ["Ru", 4.292, 3.578, 20.759], ["Ru", 0.389, 5.956, 21.595], ["Ru", 1.952, 2.514, 21.595], ["Ru", 2.735, 4.883, 22.418], ["Ru", 4.292, 1.439, 22.417]], "upper_crystal": {"fills_the_heights_above_A": 22.848, "vectors_A": [[-4.6836, 0.0, 0.0], [0.0, -6.8859, 0.0], [2.3418, -1.0619, 0.8369]], "atoms_A": [["Ru", 1.952, -0.121, 18.245], ["Ru", 0.391, 1.198, 19.919]]}}, "run_times": ["r²SCAN relaxation between two leads, in our DFT code (78 atoms): 11 s on one H200.", "r²SCAN relaxation of a bicrystal and its third vector, in our DFT code, 2 runs (120 atoms): 37 to 141 s each on 32 vCPUs (AMD EPYC).", "r²SCAN relaxation between two leads, in our DFT code, 2 runs (78 to 156 atoms): 74 to 272 s each on 32 vCPUs (AMD EPYC).", "r²SCAN transmission in our DFT code, 2 runs (118 to 236 atoms): 156 to 335 s each on one H100.", "PBEsol transmission in our DFT code, 2 runs (118 to 236 atoms): 101 to 231 s each on one H100.", "LAK transmission in our DFT code, 2 runs (118 to 236 atoms): 171 to 386 s each on one H100.", "r²SCAN transmission in our DFT code (118 atoms): 574 s on 32 vCPUs (AMD EPYC).", "PBEsol transmission in our DFT code (118 atoms): 804 s on 32 vCPUs (AMD EPYC 9755).", "LAK transmission in our DFT code (118 atoms): 1,221 s on 32 vCPUs (Intel Xeon).", "r²SCAN relaxation of a bicrystal and its third vector, in our DFT code, 2 runs (60 atoms): 25 to 119 s each on 16 vCPUs (AMD EPYC, AMD EPYC 9755)."]}